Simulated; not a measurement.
{"formula": "Mg3Au2Ga4", "space_group": "C2/m", "property": "optical response and colour of a metal", "method": {"name": "r²SCAN", "program": "dft", "known_error": "In our tests on 21 metals, its reflectance near 633 nm missed the measured one by 4 percentage points in the median, but by 19 to 28 in copper, TiN and AuAl₂, and in an earlier test by 38 in VN."}, "notes": ["The spectrum is that of independent particles, without local fields or spin–orbit coupling. The free electrons' damping isn't calculated, but taken as 0.1 eV. The transitions between bands are smeared by 0.1 eV, and their lifetimes, which would smooth peaks and dips, are left out.", "A reflectance is a flat surface's at normal incidence, and the colour is that of its mirror reflection in daylight. They and ε are means over polarisations. The film is free-standing and has that mean ε, and the sunlight is AM1.5G. The sphere is far smaller than the wavelength, and a value for a range is a mean over photon energy.", "r²SCAN puts the filled d bands of Au too high, so any transitions from them begin too low, in a true metal by some tenths of an eV.", "The lowest plasmon is taken as the first energy at which ε₁ rises through zero with an ε₂ under 2, or under 5 if that zero is sharp. The strongest peak of energy loss can lie far higher. Over 8 eV ε₁ often grazes zero, so the plasmon can be many eV wide, and another zero could have counted. Its energy hasn't been tested against measurement."], "structure": {"cell": {"a": 10.324, "b": 4.218, "c": 8.436, "beta": 115.58}, "sites": [["Mg", "2a", 0, 0, 0], ["Mg", "4i", 0.3111, 0, 0.3703], ["Au", "4i", 0.3975, 0, 0.7352], ["Ga", "4i", 0.0077, 0, 0.3543], ["Ga", "4i", 0.2522, 0, 0.9168]], "relaxed_in": "r²SCAN", "starting_structure": "a calculated one from the Alexandria database"}, "values": {"unscreened_plasma_energy_of_free_electrons_eV": 5.87, "least_unscreened_plasma_energy_over_polarisations_eV": 5.41, "polarisation_of_plasmon_and_onset": "in the direction in which the crystal conducts best", "lowest_plasmon_eV": 13.15, "interband_onset_eV": null, "reflectance_percent": {"450 nm": 68, "550 nm": 68, "633 nm": 68, "650 nm": 68}, "permittivity_at_633_nm": {"ε1": -10, "ε2": 29}, "interband_ε2": {"0.5 eV": 79, "0.75 eV": 50, "1 eV": 43, "1.25 eV": 39, "1.5 eV": 30, "2 eV": 28, "3 eV": 15, "5 eV": 3.5}, "plasmonic_quality_−ε1/ε2_at_633_nm": 0.35, "colour_CIELAB": {"L*": 86, "a*": 0, "b*": 0, "C*": 0}, "sunlight_absorbed_by_an_opaque_piece_percent": 29, "daylight_through_a_10_nm_film_percent": 15, "width_of_hyperbolic_range_eV": 0.0, "absorption_of_a_small_sphere_in_water_um2_per_um3": {"400 to 700 nm": 11, "700 to 1350 nm": 3.7}, "mean_interband_ε2_from_800_to_2500_nm": 45}, "ground_state": {"method": "r²SCAN", "program": "dft", "energy_above_hull_meV_per_atom": 22, "magnetic_order": "none"}, "notes_on_the_results": {"notes": ["The free electrons' plasma energy is 5.87 eV (6.2 along b, 6.0 nearly perpendicular to the ab plane and 5.4 at 5° from a). The plasmon is given for light polarised in the direction in which the crystal conducts best. With the transitions between bands, the lowest plasmon lies at 13.15 eV, where that polarisation's ε₁ rises through zero and ε₂, with the free electrons' part, is 0.70.", "For light polarised in the direction in which the crystal conducts best, the ε₂ of the transitions between bands is already over 1 at 0.3 eV, the lowest energy that is looked at, so no onset is given. A clear window, in which it stays under 1 just above the plasmon, is looked for only where the plasmon lies under 5 eV.", "At 633 nm, by axis, ε is −19 + 19i at 46° from a, −7.7 + 37i at 21° from c and −4.6 + 32i along b. Depending on the polarisation, the reflectance runs from 63 to 75%, a contrast of 11 points by the unrounded values.", "The absorption of a small sphere of it in water has no strong, clear peak between 0.5 and 5 eV, but rises to 124 μm² per μm³ by 5 eV. The sphere's plasmon needs ε₁ near −3.5 and a small ε₂.", "From 1.61 eV to 1.73 eV, ε₁ is negative for one polarisation and positive for another. But to count as hyperbolic it has to be larger in size than ε₂ in both, and no such range is 0.05 eV wide. Within that stretch it comes nearest at 1.68 eV, where ε is −25 + 26i at 50° from a and 0.59 + 34i at 25° from c."]}, "run_times": {"this_property": ["r²SCAN single point with independent-particle optics (9 atoms, 400 k-points, 200-point k-mesh for the optics, 111 bands, k·p interpolation between the k-points): 1.9 min on 4 vCPUs (AMD EPYC)."]}}